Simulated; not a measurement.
{"formula": "Ca2Au4Ga3Ge", "space_group": "P-4m2", "property": "Mössbauer parameters", "of": {"nucleus": "197Au"}, "method": {"name": "r²SCAN", "program": "dft", "known_error": "Those of linear gold(I) were 11 to 38% too small, and those of square-planar gold(III) up to 1.9 mm/s off, most of all where the measured one is near zero."}, "notes": ["Spin–orbit coupling is left out, which can move the gradients at and beside Au. In our tests it moved some heavy elements' by next to nothing, and Bi's in Bi₂Se₃ by over half.", "The line was fitted to shifts from −1.47 to +2.45 mm/s, so one outside that range may be further off."], "caution": "Some of these results are doubtful; see the notes after them.", "structure": {"cell": {"a": 4.379, "c": 10.63}, "sites": [["Ca", "2g", 0, 0.5, 0.25], ["Au", "1a", 0, 0, 0], ["Au", "1b", 0.5, 0.5, 0], ["Au", "2g", 0, 0.5, 0.6357], ["Ga", "1c", 0.5, 0.5, 0.5], ["Ga", "2g", 0, 0.5, 0.8708], ["Ge", "1d", 0, 0, 0.5]], "relaxed_in": "r²SCAN", "starting_structure": "a calculated one from the Alexandria database"}, "values": {"sites": {"Au1": {"isomer_shift_mm_per_s": null, "quadrupole_splitting_mm_per_s": 0.48, "Vzz_1e21_V_per_m2": 4.53, "asymmetry": 0, "Vzz_axis": "along c"}, "Au2": {"isomer_shift_mm_per_s": null, "quadrupole_splitting_mm_per_s": 0.55, "Vzz_1e21_V_per_m2": 5.17, "asymmetry": 0, "Vzz_axis": "along c"}, "Au3": {"isomer_shift_mm_per_s": null, "quadrupole_splitting_mm_per_s": 0.52, "Vzz_1e21_V_per_m2": 4.87, "asymmetry": 0.32, "Vzz_axis": "at right angles to c"}}}, "ground_state": {"method": "r²SCAN", "program": "dft", "energy_above_hull_meV_per_atom": 26, "magnetic_order": "none"}, "notes_on_the_results": {"notes": ["The parameters are for atoms at rest. Velocities are for the γ ray of 77.3 keV. The splitting has the sign of eQVzz, for the ground level's tabulated quadrupole moment Q of +547 mb (Stone, IAEA, INDC(NDS)-0833, 2021). A site's number counts its element's sites in the structure's order.", "At Au1 the isomer shift comes out as +3.47 mm/s.", "At Au1, a coarser mesh of k-points changes the quadrupole splitting by 0.03 mm/s.", "At Au2 the isomer shift comes out as +3.46 mm/s.", "At Au2, a coarser mesh of k-points changes the quadrupole splitting by 0.04 mm/s.", "At Au3 the isomer shift comes out as +4.29 mm/s.", "At Au3, a coarser mesh of k-points changes the quadrupole splitting by 0.06 mm/s.", "By Löwdin's projections in the DFT code, Au1's d orbitals hold 9.61 electrons, and dxy + dx²−y² − (dxz + dyz)/2 − dz² is 0.00, with z along the axis of Vzz; Au2's d orbitals hold 9.61 electrons, and dxy + dx²−y² − (dxz + dyz)/2 − dz² is 0.00, with z along the axis of Vzz; Au3's d orbitals hold 9.56 electrons, and dxy + dx²−y² − (dxz + dyz)/2 − dz² is 0.00, with z along the axis of Vzz. These counts move charge from anions to cations, so they compare only between sites with like neighbours, and to about 0.03 electron. A positive imbalance makes Vzz more positive, but uneven p orbitals, which aren't counted, often outweigh it.", "The isomer shift is against a source in Pt, from the density at the nucleus by a straight line that is fitted to the measured shifts of 12 sites. It misses those by nearly a fifth of their range, so the shift isn't given as a value."]}, "run_times": {"this_property": ["r²SCAN single point with electric field gradients (10 atoms, 1,960 k-points): 2.1 min on 4 vCPUs (Intel Xeon).", "r²SCAN single point with electric field gradients on a coarser k-mesh as a check (10 atoms, 968 k-points): 1.8 min on 4 vCPUs (Intel Xeon).", "r²SCAN single point (10 atoms, 432 k-points): 41 s on 4 vCPUs (AMD EPYC).", "Together these used 19 vCPU-minutes."]}}